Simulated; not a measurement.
{"title": "Dissociative adsorption, on bare monoclinic HfO₂(-111): AlCl₃ monomer dissociates at its bond to Cl", "sort": "dissociative adsorption", "process": "Steps of this sort occur in chemical vapour and atomic layer deposition. These molecules and this surface are one of many combinations that were calculated for comparison, and need not be a working process.", "equation": "AlCl₃ → AlCl₂* + Cl*", "notation": "A star marks what is bound to the surface. AlCl₃ arrives as a monomer. Such compounds can form dimers or chains, and the energies leave out what it takes to part those.", "surface": "bare monoclinic HfO₂(-111)", "molecules": ["AlCl₃, aluminium trichloride"], "series": [{"series": "on several surfaces: AlCl₃ monomer dissociates at its bond to Cl", "what_changes": "the surface", "here": "bare monoclinic HfO₂(-111)"}, {"series": "on bare monoclinic HfO₂(-111): MCl₃ dissociates at its bond to Cl", "what_changes": "the central atom M", "here": "Al (monomer)"}, {"series": "on bare monoclinic HfO₂(-111): AlL₃ dissociates at its bond to L", "what_changes": "the ligand L", "here": "Cl (monomer)"}], "method": {"slab": "The slab was cut from the bulk crystal, with 3 trilayers, of which the lowest is held. Its back is bare and relaxed. The cell has r²SCAN+rVV10's own lattice constants. For this record DFT relaxed all but the 36 held atoms of the slab's 108 (Hf₃₆O₇₂), in a periodic cell of 11.87 by 12.09 Å at 114° (1.31 nm²) that is 25 Å high. Any DFT that went into making the slab beforehand, as for its lattice constants, was done in our DFT code, another plane-wave PAW code.", "dft": "Plane-wave PAW DFT in VASP 6.6.1, with a cutoff of 500 eV, the Γ point alone, Gaussian smearing of 0.01 eV and a dipole correction. Each gas is one molecule in a box, at the same cutoff. The PAW datasets are VASP's Al, Cl_h, Hf_sv_GW and O_GW_new, whose projectors are applied in real space on slabs. Structures were converged on r²SCAN+rVV10's own forces, to 0.03 eV/Å unless a doubt says otherwise, by our optimiser, in which a learned potential only chooses the next point. Each energy is then a single point from a fresh start, with its total moment held at a whole number. Where a closed shell on a slab had orbitals that polarise easily, or a narrow gap, a start with opposed moments was tried too, and a triplet if that won, if the gap was narrow or, in r²SCAN+rVV10, if one atom had filled and empty levels close together. A molecule with a small gap was tried at other total moments. Other methods began from r²SCAN+rVV10's moments, and on a slab kept an open shell's total. The lowest state is given, and that search can miss a lower one. The values in HSE06-D3(BJ), rev-vdW-DF2 and RPBE are such single points on r²SCAN+rVV10's structures, and not those methods' own minima or saddles. RPBE has no dispersion term, so can put a state that dispersion binds, as it does a large adsorbed molecule, far too high. Short launches in RPBE start each run, seed its spins, and print the charges of r²SCAN+rVV10's orbitals, which they then hold still. Their energies and forces, of which VASP can warn, aren't used.", "search": "Paths were searched with the potential PET-MAD (PET-MAD-S 1.6, learned from r²SCAN without spin), with D3(BJ) added. From 16 choices of reacting atoms it relaxed 207 poses with the bonds half made, tried to climb from 29 of them to saddles, and drove the bonds from 20 other starts, and found 26 paths, repeats included. The choices were of these sorts: with the molecule's Al brought to an O atom bonded to two Hf, and its Cl to a Hf atom bonded to six O, across the bond between those; with the molecule's Al brought to an O atom bonded to two Hf, and its Cl to a Hf atom bonded to six O; with the molecule's Al brought to an O atom bonded to three Hf, and its Cl to a Hf atom bonded to six O, across the bond between those; with the molecule's Al brought to an O atom bonded to three Hf, and its Cl to a Hf atom bonded to six O; with the molecule's Al brought to an O atom bonded to four Hf, and its Cl to a Hf atom bonded to six O; with the molecule's Al brought to an O atom bonded to four Hf, and its Cl to a Hf atom bonded to six O, across the bond between those. A second learned potential made 156 further searches for saddles and relaxed 200 poses of the adsorbed gas. The path that is given began as the second potential's proposal. 5 of the lowest paths were then tried in DFT. The record gives one that runs downhill from the gas if there is one, and otherwise the lowest, preferring those without side reactions. Each saddle has a negative curvature in DFT, and was followed down on both sides. A lower path, or another reaction altogether, may exist. Any barrier between the gas and the path's start wasn't searched for in DFT.", "zero_point_terms": "They are harmonic, from the vibrations of 15 atoms at and around the reacting bonds, with all the others held. Each is for r²SCAN+rVV10's own states, and needn't suit a method whose value is between others. DFT's are from central differences of 0.03 Å, which soften the turning of an X–H, so that a free H₂'s or HF's reads up to about 200i cm⁻¹. "}, "known_errors": ["This sort of step missed our check against measurements. Against 2 measured activation energies of water's and methanol's sticking on Si(001), with zero-point terms added, r²SCAN+rVV10 was off by 0.45 eV on average (123% of their mean size), and too low in each. On the same structures the error was 0.27 eV (74%) in HSE06-D3(BJ), 0.33 eV (92%) in rev-vdW-DF2, 0.15 eV (40%) in RPBE. An apparent activation energy of sticking is only a rough measure of the saddle's energy from the gas. No precursor was checked. These checks, and any counts of repeated searches, are from calculations in our DFT code, another code. On our DFT code's structures for 81 cases, VASP's barriers and energies differed from that code's by a mean 0.016 eV in r²SCAN+rVV10 (1.4% of their mean size), by 0.009 eV or less in HSE06-D3(BJ) and RPBE (under 1%), and by 0.031 eV in rev-vdW-DF2 (3%). In the 38 quickest of 64 cases that were repeated whole, r²SCAN+rVV10's values differed by a median 0.013 eV (1%). But three of those searches ended with another path or site, and had values up to fourfold, or 1.5 eV, apart.", "In 97 random steps of this kind, searched with one potential, a second search with twice the tries found a path more than 0.1 eV lower, or one with no barrier, in 16, where barriers averaged 0.9 eV. Three slower ones hadn't ended, and neither search can find a mechanism that wasn't among its routes.", "In our DFT code, a finer k-mesh moved barriers and reaction energies by under 0.01 eV on average (under 1%), and by 0.17 eV at most.", "Energies are electronic ones, extrapolated to no smearing, with no zero-point, thermal or entropy terms and no spin–orbit coupling. They hold for this slab and coverage, and the slab's size wasn't varied for this case."], "doubts": ["Some of these results are doubtful; see the notes after them."], "reacting_bonds": {"site_and_mechanism": "with the molecule's Al brought to an O atom bonded to three Hf, and its Cl to a Hf atom bonded to six O", "bonds_to_form": ["Al109–O87", "Cl110–Hf98"], "bonds_to_break": ["Al109–Cl110"]}, "outcome": "One saddle was found on the path.", "values": [{"quantity": "barrier, for a later part of the step", "definition": "The energy of the saddle less that of the adsorbed complex. The path itself starts 0.44 eV above the latter, and no barrier between those two was calculated.", "eV": {"r²SCAN+rVV10": 0.45, "HSE06-D3(BJ)": 0.39, "rev-vdW-DF2": 0.47, "RPBE": 0.68}, "agreement": "The slab's 3 methods with dispersion span 0.08 eV, or 18% of r²SCAN+rVV10's value.", "zero_point_term_to_add_eV": {"r²SCAN+rVV10": 0.0}}, {"quantity": "saddle's energy from the gas, for a later part of the step", "definition": "The energy of the saddle less that of the reactants apart. It's negative where the saddle lies below the gas's level.", "eV": {"r²SCAN+rVV10": -3.19, "HSE06-D3(BJ)": -3.39, "rev-vdW-DF2": -2.76, "RPBE": -1.36}, "agreement": "The slab's 3 methods with dispersion agree on the sign, and span 0.63 eV, or 20% of r²SCAN+rVV10's value. RPBE, without dispersion, has the same sign as r²SCAN+rVV10.", "zero_point_term_to_add_eV": {"r²SCAN+rVV10": 0.04}}, {"quantity": "reverse barrier, for a part of the step", "definition": "The energy of the saddle less that of the path's end.", "eV": {"r²SCAN+rVV10": 0.45, "HSE06-D3(BJ)": 0.4, "rev-vdW-DF2": 0.4, "RPBE": 0.22}, "agreement": "The slab's 3 methods with dispersion span 0.05 eV, or 11% of r²SCAN+rVV10's value.", "zero_point_term_to_add_eV": {"r²SCAN+rVV10": -0.02}}, {"quantity": "adsorption energy", "definition": "The energy of the adsorbed complex less that of the reactants apart. It's negative where the gas binds, before it reacts. Places near the reacting sites were searched, and DFT also began from the lowest pose of a separate search over the whole face.", "eV": {"r²SCAN+rVV10": -3.64, "HSE06-D3(BJ)": -3.78, "rev-vdW-DF2": -3.23, "RPBE": -2.03}, "agreement": "The slab's 3 methods with dispersion agree on the sign, and span 0.55 eV, or 15% of r²SCAN+rVV10's value. RPBE, without dispersion, has the same sign as r²SCAN+rVV10.", "zero_point_term_to_add_eV": {"r²SCAN+rVV10": 0.05}}, {"quantity": "reaction energy", "definition": "The energy of the path's end less that of the reactants apart. It's negative where the step releases energy. The product is the minimum in which this path ends, and may not be the lowest.", "eV": {"r²SCAN+rVV10": -3.65, "HSE06-D3(BJ)": -3.79, "rev-vdW-DF2": -3.17, "RPBE": -1.57}, "agreement": "The slab's 3 methods with dispersion agree on the sign, and span 0.62 eV, or 17% of r²SCAN+rVV10's value. RPBE, without dispersion, has the same sign as r²SCAN+rVV10.", "zero_point_term_to_add_eV": {"r²SCAN+rVV10": 0.06}}], "notes": ["A separate search over sites and conformers found no product of this equation alone that lies more than 0.05 eV below this path's.", "No rate is given, since the barrier or the vibrations that were calculated don't support one.", "HSE06-D3(BJ)'s exact exchange is on VASP's coarser grid (PRECFOCK = Fast). "], "states": {"about": "All of these are r²SCAN+rVV10's, unless a key names another method. An atom's number is its place in the cell, and a bonded neighbour is any atom within about 1.3 times the sum of the covalent radii, which at a saddle can be a mere contact. Energies count from the surface before the step, with any arriving gas far away. An imaginary wavenumber is from DFT's curvature along a direction that the optimiser's model gave, so its size is roughly a lower limit. A slab's gap and edges are those of the whole thin slab at its k-points, surface states and underside included, so they aren't the material's own. Where a molecule has no bound empty level, its LUMO is a state of its box. The dipole is the whole cell's, and is positive where its positive end is on top. Bader's charges are from VASP's smooth valence density, in basins that critic2 found, and in tests lay up to 0.23 e from those of our DFT code (about 6% of Si's, and 10% of H's). ", "in_order": [{"state": "the surface before the step", "is": "a minimum", "bonded_neighbours_Å": {"O87": "Hf84 2.07, Hf91 2.10, Hf89 2.13", "Hf98": "O108 1.97, O74 1.99, O95 2.11, O77 2.24, O104 2.25, O101 2.25"}, "bader_charges_e": {"O87": -1.33, "Hf98": 2.62}, "gap_eV": {"r²SCAN+rVV10": 4.52, "HSE06-D3(BJ)": 5.62}, "band_edges_from_the_vacuum_eV": {"r²SCAN+rVV10": {"highest_filled": -6.86, "lowest_empty": -2.34}, "HSE06-D3(BJ)": {"highest_filled": -7.55, "lowest_empty": -1.94}}, "dipole_e_Å": -0.01}, {"state": "the arriving gas", "is": "a molecule of AlCl₃", "lengths_Å": {"Al109–Cl110": 2.06}, "bonded_neighbours_Å": {"Al109": "Cl112 2.06, Cl111 2.06, Cl110 2.06", "Cl110": "Al109 2.06"}, "bader_charges_e": {"Al109": 2.36, "Cl110": -0.79}, "homo_lumo_gap_eV": {"r²SCAN+rVV10": 6.52, "HSE06-D3(BJ)": 7.16}}, {"state": "the adsorbed complex", "is": "a minimum off the path, the lowest that was found with the gas whole, which may lie at another site", "energy_eV": -3.64, "lengths_Å": {"Al109–Cl110": 2.09, "Al109–O108": 1.74, "Cl111–Hf98": 2.75}, "bonded_neighbours_Å": {"Hf98": "O74 2.04, O95 2.10, O108 2.16, O77 2.16, O104 2.18, O101 2.22, Cl111 2.75", "O108": "Al109 1.74, Hf84 2.08, Hf98 2.16", "Al109": "O108 1.74, Cl110 2.09, Cl111 2.20, Cl112 2.21", "Cl110": "Al109 2.09", "Cl111": "Al109 2.20, Hf98 2.75"}, "bader_charges_e": {"Hf98": 2.65, "O108": -1.45, "Al109": 2.41, "Cl110": -0.8, "Cl111": -0.77, "sum over the atoms from the gas": 0.05}, "gap_eV": {"r²SCAN+rVV10": 4.54, "HSE06-D3(BJ)": 5.66}, "dipole_e_Å": -0.52, "other_bonds_since_the_reactants": "Hf91–Cl112, Hf98–Cl111 and O108–Al109 formed"}, {"state": "the path's start", "is": "a minimum", "energy_eV": -3.2, "lengths_Å": {"Al109–O87": 2.01, "Cl110–Hf98": 2.6, "Al109–Cl110": 2.5}, "other_bonds_since_the_reactants": "Hf91–Cl111 and O108–Al109 formed"}, {"state": "the saddle", "is": "a saddle", "energy_eV": -3.19, "lengths_Å": {"Al109–O87": 1.92, "Cl110–Hf98": 2.52, "Al109–Cl110": 2.78}, "angles_deg": {"Cl110–Al109–O87": 133, "Al109–Cl110–Hf98": 75}, "bonded_neighbours_Å": {"O87": "Al109 1.92, Hf89 2.20, Hf84 2.22, Hf91 2.29", "Hf98": "O95 2.08, O74 2.13, O108 2.14, O104 2.20, O77 2.20, O101 2.24, Cl110 2.52", "Al109": "O108 1.76, O87 1.92, Cl112 2.13, Cl111 2.21, Cl110 2.78", "Cl110": "Hf98 2.52, Al109 2.78"}, "bader_charges_e": {"O87": -1.47, "Hf98": 2.65, "Al109": 2.44, "Cl110": -0.71, "sum over the atoms from the gas": 0.16}, "gap_eV": {"r²SCAN+rVV10": 4.51, "HSE06-D3(BJ)": 5.52}, "dipole_e_Å": -0.71, "other_bonds_since_the_reactants": "Hf91–Cl111 and O108–Al109 formed"}, {"state": "the path's end", "is": "a minimum", "energy_eV": -3.65, "lengths_Å": {"Al109–O87": 1.81, "Cl110–Hf98": 2.88, "Al109–Cl110": 4.36}, "bonded_neighbours_Å": {"O87": "Al109 1.81, Hf89 2.19, Hf84 2.21, Hf91 2.32", "Hf98": "O74 2.06, O95 2.12, O108 2.13, O77 2.13, O101 2.17, O104 2.21, Cl110 2.88", "Al109": "O108 1.75, O87 1.81, Cl112 2.12, Cl111 2.16", "Cl110": "Hf88 2.56, Hf98 2.88"}, "bader_charges_e": {"O87": -1.49, "Hf98": 2.67, "Al109": 2.43, "Cl110": -0.7, "sum over the atoms from the gas": 0.15}, "gap_eV": {"r²SCAN+rVV10": 4.51, "HSE06-D3(BJ)": 5.59}, "dipole_e_Å": -0.41, "other_bonds_since_the_reactants": "Hf88–Cl110, Hf91–Cl111 and O108–Al109 formed"}]}, "structures": {"about": "Positions in Å of the reacting groups and the atoms that hold them, with the vacuum along +z. The slab is periodic in its plane, so two bonded atoms may be printed a cell apart. The minima and saddles are r²SCAN+rVV10's.", "the path's start": "O74 6.01 6.31 12.31; O77 3.24 7.27 12.64; Hf84 7.77 5.43 13.18; O87 6.53 3.82 14.04; Hf88 2.02 5.66 13.32; Hf89 7.58 1.99 13.38; Hf91 4.38 3.14 13.72; O95 6.34 8.78 13.79; Hf98 5.01 7.19 13.94; O101 3.95 5.23 14.02; O104 3.92 9.06 14.30; O108 6.73 6.23 14.73; Al109 6.19 4.87 15.73; Cl110 4.67 6.71 16.46; Cl111 4.66 3.35 16.32; Cl112 7.82 4.33 16.99", "the saddle": "O74 6.01 6.30 12.32; O77 3.24 7.26 12.65; Hf84 7.77 5.44 13.18; O87 6.54 3.80 14.04; Hf88 2.02 5.66 13.33; Hf89 7.59 1.98 13.37; Hf91 4.37 3.14 13.71; O95 6.34 8.77 13.80; Hf98 5.00 7.19 13.97; O101 3.95 5.21 14.01; O104 3.92 9.08 14.29; O108 6.72 6.20 14.76; Al109 6.28 4.76 15.68; Cl110 4.57 6.82 16.42; Cl111 4.67 3.39 16.33; Cl112 7.91 4.20 16.93", "the path's end": "O74 6.05 6.39 12.32; O77 3.27 7.27 12.62; Hf84 7.78 5.47 13.17; O87 6.61 3.79 13.99; Hf88 2.05 5.71 13.44; Hf89 7.63 1.97 13.34; Hf91 4.40 3.15 13.68; O95 6.38 8.76 13.83; Hf98 4.98 7.17 13.89; O101 4.11 5.17 13.84; O104 3.97 9.09 14.26; O108 6.55 6.16 14.91; Al109 6.46 4.57 15.62; Cl110 2.72 6.81 15.65; Cl111 4.69 3.61 16.39; Cl112 8.11 3.92 16.80"}, "notes_on_the_results": {"doubts": ["The path's start lies 0.44 eV above the adsorbed complex. No path up to it was converged, so a higher saddle may lie there. Or a much easier way may start from that complex.", "At the path's start Al109–Cl110 lengthened by over a fifth already. No saddle was located for that, and one may lie higher."]}, "run_times": ["search for the step's paths with the learned potential PET-MAD and D3(BJ) (112 atoms): 2,628 s on 16 vCPUs (Intel Xeon).", "first guesses at the step's saddles with the learned potential PET-MAD and D3(BJ) (112 atoms): 280 s on 16 vCPUs (Intel Xeon).", "searches for saddles and their ends with a learned potential, and not DFT, 3 runs (112 atoms): 20 to 71 s each on one shared H100.", "turning groups about their bonds, with no energies: 2 s on 4 vCPUs (AMD EPYC).", "relaxations with a learned potential, and not DFT, 2 runs (112 atoms): 19 to 42 s each on one shared H100.", "checks of the proposed structures with the learned potential PET-MAD and D3(BJ), 2 runs (112 atoms): 21 to 1,123 s each on 8 vCPUs (AMD EPYC).", "r²SCAN+rVV10 relaxation in VASP, with the learned potential PET-MAD choosing the steps, 8 runs (108 to 112 atoms): 409 to 1,804 s each on 32 vCPUs (AMD EPYC, Intel Xeon).", "r²SCAN+rVV10 single point in VASP, after a rough start in RPBE, 11 runs (108 to 112 atoms): 302 to 1,238 s each on 32 vCPUs (AMD EPYC, Intel Xeon).", "r²SCAN+rVV10 relaxation of a molecule in VASP, with the learned potential PET-MAD choosing the steps (4 atoms): 78 s on 8 vCPUs (AMD EPYC).", "r²SCAN+rVV10 single point of a molecule in VASP, after a rough start in RPBE (4 atoms): 102 s on 8 vCPUs (AMD EPYC).", "r²SCAN+rVV10 search for saddles and their ends in VASP, with the learned potential PET-MAD choosing the steps (112 atoms): 4,994 s on 32 vCPUs (Intel Xeon).", "search for the lowest product with the learned potential PET-MAD and D3(BJ) (112 atoms): 424 s on 16 vCPUs (AMD EPYC).", "rev-vdW-DF2 single point of a molecule in VASP, after a rough start in RPBE (4 atoms): 28 s on 8 vCPUs (AMD EPYC).", "RPBE single point of a molecule in VASP, after a rough start in RPBE (4 atoms): 21 s on 8 vCPUs (AMD EPYC).", "HSE06-D3(BJ) single point of a molecule in VASP, after a rough start in RPBE (4 atoms): 35 s on 8 vCPUs (AMD EPYC).", "rev-vdW-DF2 single point in VASP, after a rough start in RPBE, 4 runs (108 to 112 atoms): 310 to 418 s each on 16 vCPUs (AMD EPYC, Intel Xeon).", "RPBE single point in VASP, after a rough start in RPBE, 4 runs (108 to 112 atoms): 222 to 442 s each on 16 vCPUs (AMD EPYC, Intel Xeon).", "HSE06-D3(BJ) single point in VASP, after a rough start in RPBE, 4 runs (108 to 112 atoms): 1,487 to 3,559 s each on 32 vCPUs (AMD EPYC, Intel Xeon).", "r²SCAN+rVV10 force constants by finite differences in VASP, 4 runs (108 to 112 atoms): 7,564 to 21,051 s each on 32 vCPUs (AMD EPYC, Intel Xeon).", "r²SCAN+rVV10 force constants by finite differences in VASP (4 atoms): 658 s on 8 vCPUs (AMD EPYC)."]}